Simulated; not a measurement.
{"formula": "Cs2MnO4", "space_group": "Pnma", "property": "phonon spectrum", "method": {"name": "harmonic phonons by finite displacements in r²SCAN+U", "program": "The DFT code for the forces and phonopy 4.13 for the interpolation, with our own scripts for the force constants and sums", "known_error": "In our tests of r²SCAN on magnetic insulators, mostly with a U, the highest optical frequency at Γ, without any longitudinal shift, was typically 1% from the measured one and at worst 35% (17 crystals), and the entropy, which lacks the spins' part, up to 22% too low (4)."}, "notes": ["The force constants are from frozen waves at 8 distinct wavevectors, on a superlattice that is at least 12 Å across.", "The LO–TO splitting is from Born charges and ε∞ found by perturbation theory with PBEsol+U, on the crystal as relaxed in PBEsol+U, with a U of 3.9 eV on Mn, so the longitudinal modes and the highest frequency are less sure than the rest.", "The optical frequencies at Γ are without the shift of the longitudinal modes.", "The sums over the modes are given whether or not the crystal survives to each temperature, and leave out anharmonicity, thermal expansion and the spins' part.", "An instability between the calculated wavevectors could be missed, as could a weak one to a uniform strain.", "The Debye temperature is that of a Debye spectrum with the same mean frequency, and can lie far from the usual one, which rests on the sound waves.", "The dispersion's lines are in the reciprocal axes of the conventional cell, and run from Γ up to the wave that doubles the primitive cell. A point with * is interpolated, which is least sure for the lowest branches, and can make a real mode imaginary. At ζ = 0 the longitudinal modes have their shift for that direction.", "Wavevectors q are in the reciprocal axes of the conventional cell.", "The remaining notes are on the crystal's structure and ground state.", "In our tests on oxides, the gap in r²SCAN with a U missed measured ones by 0.5 eV on average, and was about as often too wide as too narrow.", "r²SCAN+U can choose the wrong magnetic order, or give one to a crystal that really has none."], "caution": "The crystal's structure or ground state is in some doubt; see the notes after the results.", "structure": {"cell": {"a": 8.421, "b": 6.307, "c": 11.141}, "sites": [["Cs", "4c", 0.0143, 0.25, 0.1939], ["Cs", "4c", 0.3321, 0.25, 0.9099], ["Mn", "4c", 0.2641, 0.25, 0.5804], ["O", "4c", 0.2075, 0.25, 0.439], ["O", "4c", 0.4583, 0.25, 0.5849], ["O", "8d", 0.1929, 0.0387, 0.6475]], "relaxed_in": "r²SCAN+U (U = 1.7 eV on Mn)", "starting_structure": "a measured one from the Crystallography Open Database"}, "values": {"has_imaginary_modes": false, "highest_frequency_cm-1": 937, "optical_frequencies_at_gamma_cm-1": [32, 39, 43, 44, 46, 49, 52, 53, 53, 53, 54, 57, 57, 60, 63, 64, 65, 66, 69, 76, 80, 80, 82, 83, 88, 92, 93, 100, 101, 102, 102, 103, 104, 105, 106, 109, 110, 111, 112, 114, 115, 119, 120, 124, 125, 250, 251, 258, 265, 342, 342, 346, 346, 347, 347, 350, 353, 355, 355, 362, 364, 400, 401, 402, 407, 848, 848, 849, 852, 853, 856, 859, 861, 866, 866, 868, 870, 912, 915, 925, 930], "highest_longitudinal_frequency_at_gamma_cm-1": 937, "frequencies_at_zone_boundary_cm-1": {"q = (0, 0, 1/2)": [23, 23, 24, 24, 42, 42, 46, 46, 48, 48, 54, 54, 55, 55, 56, 56, 58, 58, 61, 61, 66, 66, 78, 78, 81, 81, 86, 86, 95, 95, 101, 101, 102, 102, 104, 104, 110, 110, 111, 111, 113, 113, 116, 116, 122, 122, 134, 134, 250, 250, 262, 262, 342, 342, 347, 347, 347, 347, 352, 352, 357, 357, 362, 362, 400, 400, 405, 405, 848, 848, 851, 851, 858, 858, 860, 860, 867, 867, 872, 872, 918, 918, 933, 933], "q = (1/2, 0, 0)": [31, 31, 31, 31, 46, 46, 46, 46, 50, 50, 50, 50, 56, 56, 58, 58, 62, 62, 64, 64, 66, 66, 78, 78, 80, 80, 86, 86, 93, 93, 98, 98, 104, 104, 107, 107, 108, 108, 110, 110, 111, 111, 114, 114, 124, 124, 134, 134, 251, 251, 261, 261, 343, 343, 346, 346, 348, 348, 354, 354, 356, 356, 359, 359, 400, 400, 404, 404, 848, 848, 850, 850, 855, 855, 863, 863, 867, 867, 879, 879, 918, 918, 932, 932], "q = (1/2, 0, 1/2)": [36, 36, 36, 36, 37, 37, 38, 38, 52, 52, 57, 57, 57, 57, 58, 58, 61, 61, 64, 64, 69, 69, 73, 73, 79, 79, 86, 86, 94, 94, 99, 99, 104, 104, 108, 108, 110, 110, 110, 110, 112, 112, 114, 114, 126, 126, 126, 126, 251, 251, 260, 260, 343, 343, 346, 346, 347, 347, 354, 354, 357, 357, 359, 359, 400, 400, 404, 404, 849, 849, 850, 850, 859, 859, 861, 861, 867, 867, 874, 874, 921, 921, 931, 931], "q = (0, 1/2, 0)": [39, 39, 39, 39, 45, 45, 48, 48, 50, 50, 51, 51, 55, 55, 57, 57, 62, 62, 64, 64, 70, 70, 70, 70, 87, 87, 91, 91, 93, 93, 96, 96, 102, 102, 103, 103, 112, 112, 114, 114, 118, 118, 121, 121, 122, 122, 123, 123, 263, 263, 267, 267, 346, 346, 346, 346, 350, 350, 354, 354, 355, 355, 361, 361, 399, 399, 402, 402, 853, 853, 854, 854, 861, 861, 865, 865, 866, 866, 884, 884, 915, 915, 916, 916], "q = (0, 1/2, 1/2)": [41, 41, 42, 42, 43, 43, 47, 47, 50, 50, 51, 51, 53, 53, 57, 57, 60, 60, 64, 64, 70, 70, 71, 71, 86, 86, 92, 92, 93, 93, 95, 95, 103, 103, 104, 104, 112, 112, 114, 114, 119, 119, 119, 119, 121, 121, 124, 124, 263, 263, 267, 267, 345, 345, 346, 346, 350, 350, 354, 354, 358, 358, 359, 359, 398, 398, 403, 403, 850, 850, 854, 854, 863, 863, 866, 866, 866, 866, 884, 884, 909, 909, 922, 922], "q = (1/2, 1/2, 0)": [43, 43, 43, 43, 48, 48, 48, 48, 53, 53, 53, 53, 55, 55, 55, 55, 62, 62, 62, 62, 76, 76, 76, 76, 89, 89, 89, 89, 92, 92, 92, 92, 102, 102, 102, 102, 113, 113, 113, 113, 119, 119, 119, 119, 123, 123, 123, 123, 265, 265, 265, 265, 346, 346, 346, 346, 353, 353, 353, 353, 355, 355, 355, 355, 399, 399, 399, 399, 851, 851, 851, 851, 865, 865, 865, 865, 878, 878, 878, 878, 916, 916, 916, 916], "q = (1/2, 1/2, 1/2)": [44, 44, 44, 44, 47, 47, 47, 47, 52, 52, 52, 52, 55, 55, 55, 55, 63, 63, 63, 63, 75, 75, 75, 75, 89, 89, 89, 89, 93, 93, 93, 93, 102, 102, 102, 102, 113, 113, 113, 113, 120, 120, 120, 120, 122, 122, 122, 122, 265, 265, 265, 265, 346, 346, 346, 346, 352, 352, 352, 352, 356, 356, 356, 356, 399, 399, 399, 399, 850, 850, 850, 850, 865, 865, 865, 865, 877, 877, 877, 877, 917, 917, 917, 917]}, "dispersion_cm-1": {"(ζ, 0, 0)": {"ζ = 0": [0, 0, 0, 32, 39, 43, 44, 46, 49, 52, 53, 53, 54, 54, 57, 57, 60, 63, 65, 65, 67, 69, 76, 79, 80, 82, 83, 88, 92, 93, 100, 101, 101, 103, 104, 105, 106, 109, 110, 111, 112, 114, 115, 118, 119, 120, 125, 145, 250, 251, 258, 265, 342, 342, 346, 347, 347, 350, 351, 353, 355, 355, 362, 364, 400, 401, 402, 407, 848, 848, 849, 852, 853, 856, 861, 862, 866, 866, 868, 895, 912, 915, 925, 937], "ζ = 1/4*": [16, 17, 30, 35, 41, 42, 45, 45, 50, 50, 50, 52, 52, 56, 57, 59, 61, 64, 64, 66, 67, 72, 75, 77, 79, 81, 85, 88, 92, 93, 98, 100, 102, 104, 104, 107, 107, 109, 110, 111, 112, 113, 114, 114, 122, 123, 127, 142, 250, 251, 258, 264, 342, 343, 346, 347, 347, 350, 352, 353, 355, 356, 360, 363, 399, 401, 402, 406, 848, 848, 849, 851, 854, 856, 862, 862, 866, 868, 870, 889, 916, 916, 927, 936], "ζ = 1/2": [31, 31, 31, 31, 46, 46, 46, 46, 50, 50, 50, 50, 56, 56, 58, 58, 62, 62, 64, 64, 66, 66, 78, 78, 80, 80, 86, 86, 93, 93, 98, 98, 104, 104, 107, 107, 108, 108, 110, 110, 111, 111, 114, 114, 124, 124, 134, 134, 251, 251, 261, 261, 343, 343, 346, 346, 348, 348, 354, 354, 356, 356, 359, 359, 400, 400, 404, 404, 848, 848, 850, 850, 855, 855, 863, 863, 867, 867, 879, 879, 918, 918, 932, 932]}, "(0, ζ, 0)": {"ζ = 0": [0, 0, 0, 32, 39, 43, 44, 46, 49, 52, 53, 53, 53, 54, 57, 57, 60, 63, 64, 65, 66, 69, 79, 80, 82, 83, 88, 89, 92, 93, 100, 101, 101, 102, 104, 104, 105, 106, 110, 111, 112, 114, 115, 119, 120, 124, 125, 139, 251, 251, 258, 265, 342, 346, 346, 347, 347, 349, 350, 353, 355, 355, 362, 364, 400, 401, 402, 407, 848, 849, 852, 853, 856, 859, 861, 866, 866, 868, 870, 893, 912, 915, 925, 930], "ζ = 1/4*": [22, 22, 34, 40, 41, 44, 46, 47, 50, 51, 51, 54, 55, 55, 57, 57, 59, 61, 62, 63, 65, 72, 77, 79, 84, 87, 88, 88, 90, 96, 97, 97, 101, 102, 103, 107, 107, 109, 109, 114, 114, 116, 117, 120, 120, 122, 125, 134, 256, 258, 262, 267, 345, 345, 346, 348, 348, 350, 351, 354, 355, 355, 360, 364, 400, 400, 402, 405, 852, 854, 855, 856, 857, 858, 861, 866, 866, 867, 871, 893, 912, 914, 921, 925], "ζ = 1/2": [39, 39, 39, 39, 45, 45, 48, 48, 50, 50, 51, 51, 55, 55, 57, 57, 62, 62, 64, 64, 70, 70, 70, 70, 87, 87, 91, 91, 93, 93, 96, 96, 102, 102, 103, 103, 112, 112, 114, 114, 118, 118, 121, 121, 122, 122, 123, 123, 263, 263, 267, 267, 346, 346, 346, 346, 350, 350, 354, 354, 355, 355, 361, 361, 399, 399, 402, 402, 853, 853, 854, 854, 861, 861, 865, 865, 866, 866, 884, 884, 915, 915, 916, 916]}, "(0, 0, ζ)": {"ζ = 0": [0, 0, 0, 32, 39, 43, 44, 46, 49, 52, 53, 53, 53, 54, 57, 57, 60, 63, 64, 65, 66, 69, 76, 79, 80, 82, 83, 88, 92, 99, 100, 101, 102, 103, 104, 105, 106, 109, 110, 111, 112, 114, 115, 116, 120, 124, 125, 140, 250, 251, 258, 265, 342, 342, 346, 347, 347, 349, 350, 353, 355, 355, 362, 365, 400, 401, 402, 407, 848, 848, 849, 852, 856, 859, 861, 861, 866, 868, 870, 873, 912, 925, 930, 931], "ζ = 1/4*": [12, 13, 23, 31, 34, 41, 46, 48, 50, 51, 52, 53, 54, 56, 56, 57, 58, 60, 63, 64, 65, 69, 77, 79, 80, 82, 84, 87, 93, 97, 99, 102, 102, 103, 104, 104, 107, 110, 111, 112, 113, 114, 114, 116, 120, 123, 128, 138, 250, 250, 260, 264, 342, 342, 346, 347, 347, 347, 351, 353, 355, 357, 362, 364, 400, 400, 403, 406, 848, 848, 850, 851, 856, 859, 860, 861, 867, 868, 871, 873, 914, 922, 932, 932], "ζ = 1/2": [23, 23, 24, 24, 42, 42, 46, 46, 48, 48, 54, 54, 55, 55, 56, 56, 58, 58, 61, 61, 66, 66, 78, 78, 81, 81, 86, 86, 95, 95, 101, 101, 102, 102, 104, 104, 110, 110, 111, 111, 113, 113, 116, 116, 122, 122, 134, 134, 250, 250, 262, 262, 342, 342, 347, 347, 347, 347, 352, 352, 357, 357, 362, 362, 400, 400, 405, 405, 848, 848, 851, 851, 858, 858, 860, 860, 867, 867, 872, 872, 918, 918, 933, 933]}}, "density_of_states": {"bin_width_cm-1": 50, "percent_of_modes": [10, 28, 19, 0, 0, 5, 7, 10, 3, 0, 0, 0, 0, 0, 0, 0, 1, 13, 5]}, "mean_frequency_cm-1": 294, "mean_frequency_by_element_cm-1": {"Cs": 62, "Mn": 393, "O": 386}, "debye_temperature_of_the_mean_frequency_K": 565, "widest_gap_cm-1": 441, "branch_groups": [{"branches": 48, "range_cm-1": [0, 145], "kinetic_energy_percent": {"Cs": 50, "O": 39, "Mn": 12}}, {"branches": 4, "range_cm-1": [250, 268], "kinetic_energy_percent": {"O": 99}}, {"branches": 12, "range_cm-1": [342, 365], "kinetic_energy_percent": {"O": 83, "Mn": 17}}, {"branches": 4, "range_cm-1": [398, 407], "kinetic_energy_percent": {"O": 80, "Mn": 20}}, {"branches": 12, "range_cm-1": [848, 895], "kinetic_energy_percent": {"O": 81, "Mn": 19}}, {"branches": 4, "range_cm-1": [909, 937], "kinetic_energy_percent": {"O": 67, "Mn": 33}}], "zero_point_energy_meV_per_atom": 54.7, "vibrational_free_energy_meV_per_atom": {"50 K": 54, "100 K": 48, "200 K": 27, "298 K": -3, "600 K": -133, "1000 K": -360}, "vibrational_entropy_J_per_K_mol_atoms": {"50 K": 6.5, "100 K": 14.5, "200 K": 25.5, "298 K": 33.1, "600 K": 48.3, "1000 K": 60.4}, "isochoric_heat_capacity_J_per_K_mol_atoms": {"50 K": 9.4, "100 K": 13.8, "200 K": 17.8, "298 K": 20.1, "600 K": 23.1, "1000 K": 24.2}, "isochoric_specific_heat_at_298_K_J_per_g_K": 0.365, "mean_on_site_force_constant_N_per_m": {"Cs": 34, "Mn": 874, "O": 230}, "rms_displacement_along_one_axis_at_298_K_Å": {"Cs": 0.147, "Mn": 0.121, "O": 0.166}, "rms_displacement_along_one_axis_at_0_K_Å": {"Cs": 0.048, "Mn": 0.046, "O": 0.077}, "rms_displacement_by_axis_at_298_K_Å": {"Cs": {"a": 0.146, "b": 0.148, "c": 0.147}, "Mn": {"a": 0.12, "b": 0.122, "c": 0.12}, "O": {"a": 0.163, "b": 0.169, "c": 0.166}}}, "ground_state": {"method": "r²SCAN+U", "program": "dft", "energy_above_hull_meV_per_atom": 0, "magnetic_order": "ferromagnetic", "kind_of_order_is_decided_in_this_method": false}, "notes_on_the_results": {"notes": ["The zone's boundary is listed only where a wave doubles the cell. The softest mode there has 72% of its kinetic energy on Cs, 16% on O and 12% on Mn, and moves the atoms mostly along a.", "The forces are those of its calculated ferromagnetic order at 0 K.", "The remaining notes are on the crystal's structure and ground state.", "The magnetic order is undecided, since the lowest states are too close to rank with confidence.", "The gap depends on the order: in r²SCAN+U and on the same k-points, another state, with opposed spins and no net moment, has a gap that is 0.20 eV wider."]}, "run_times": {"this_property": ["r²SCAN+U single point, 110 runs (spin-polarised): from 41 s (28 atoms, 96 k-points) to 6.0 min (56 atoms, 48 k-points) on 16 vCPUs (AMD EPYC), summing to 6.8 h.", "PBEsol+U single point (28 atoms, 16 k-points, spin-polarised): 15 s on 16 vCPUs (Intel Xeon).", "PBEsol+U single point, 3 runs (28 atoms, spin-polarised): from 28 s (16 k-points) to 1.8 min (72 k-points) on 4 vCPUs (Intel Xeon), summing to 3.9 min.", "PBEsol+U search for the lowest filling of the orbitals (28 atoms, 8 k-points, spin-polarised, light settings): 7.9 min on 4 vCPUs (Intel Xeon 6975P-C).", "PBEsol+U relaxation (28 atoms, 36 k-points, spin-polarised, 6 steps): 29 s on 16 vCPUs (Intel Xeon).", "PBEsol+U single point with band energies, 2 runs (28 atoms, 72 k-points, spin-polarised): 23 s (bands at 11 k-points) and 28 s (bands at 74 k-points) on 16 vCPUs.", "PBEsol+U DFPT permittivity and Born charges with their ground state (28 atoms, 72 k-points, 288-point k-mesh for the field's response in a reduced basis, spin-polarised): 7.0 min on 32 vCPUs (AMD EPYC).", "phonopy, phonon spectrum and thermal properties from given force constants (28 atoms): 5 s on 4 vCPUs (AMD EPYC).", "phonopy, phonon density of states from given force constants (28 atoms): 2 s on 4 vCPUs (AMD EPYC).", "phonopy, phonon dispersion from given force constants (28 atoms): 2 s on 4 vCPUs (AMD EPYC).", "Together these used 113 vCPU-hours."]}}